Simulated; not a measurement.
{"formula": "MgZnO2", "space_group": "P3m1", "property": "point defect", "of": {"defect": "Al on Mg's site"}, "method": {"name": "r²SCAN supercell at one k-point, searched from several starting structures in PBEsol, corrected for its size, and set against HSE06's band edges", "program": "VASP 6.6.1, with our DFT code for the band edges and the permittivity, and pydefect 0.10.1 for the correction", "known_error": "Twenty donors' levels were 0.15 eV from measured ones on average, but the seven deeper than 0.1 eV were 0.4 off and the worst 1.4; formation energies were 0.5 eV off for Schottky and Frenkel pairs, nearly all in halides, and a like calculation of neutral oxygen vacancies was 0.8 eV off."}, "notes": ["Charges from +1 to −1 were calculated, in a supercell of 72 atoms whose images lie 9.8 Å apart. There, at one mean-value k-point, away from Γ, VASP relaxed eight defect structures with PBEsol, and then, with r²SCAN, the best at each charge that the defect held. A relaxation stops, often at its first step in the second functional, once it is predicted to gain under 4 meV more in the first or 8 meV in the second, and that gain is counted. One that runs out of steps may have up to 50 meV left. The size correction (after Kumagai and Oba) uses a static permittivity of 7.0 to 7.5 by axis.", "The remaining notes are on the crystal's structure and ground state.", "The gap of an oxide of Zn, Cd, In or tetravalent Sn in r²SCAN is often half the real one."], "caution": "Some of these results are doubtful; see the notes after them.", "structure": {"cell": {"a": 3.261, "c": 5.128}, "sites": [["Mg", "1a", 0, 0, 0], ["Zn", "1b", "1/3", "2/3", 0.4939], ["O", "1a", 0, 0, 0.6131], ["O", "1b", "1/3", "2/3", 0.1078]], "relaxed_in": "r²SCAN", "starting_structure": "a calculated one from the Materials Project"}, "values": {"host_band_gap_eV": 3.54, "stable_charges": [1, 0], "transition_levels": [{"charges": "+1/0", "above_valence_band_eV": 3.46, "below_conduction_band_eV": 0.08, "kind": "shallow donor"}], "formation_energy_with_fermi_level_at_valence_band_top_eV": {"+1": -2.7, "0": 0.76}, "formation_energy_with_fermi_level_in_mid_gap_eV": -0.93, "growth_for_these_energies": {"favours_the_defect": "most", "chemical_potentials_from_elements_at_0_K_eV": {"Al": -3.59, "Mg": -2.67}, "in_equilibrium_with": ["the phases into which the crystal would decompose, in its place", "elemental Zn", "solid ZnAl₂O₄ from the Materials Project"]}}, "ground_state": {"method": "r²SCAN", "program": "our DFT code", "energy_above_hull_meV_per_atom": 53, "magnetic_order": "none"}, "notes_on_the_results": {"notes": ["Aligned by the mean electrostatic potential, HSE06's valence-band top lies 0.92 eV below r²SCAN's, and its conduction-band bottom 0.30 eV above r²SCAN's, whose gap is 2.31 eV with the supercell's settings. Unless it is said below, a deep level stays put while those edges move, so its depth changes by that edge's shift.", "The level (+1/0) is shallow: no deeper state of its electron was found by a search that began in PBEsol, and a hydrogen-like model with a calculated band mass of 0.29 free-electron masses binds it by roughly 0.076 eV.", "At a charge of +1, it has 4 O at 1.80 Å, where Mg had 4 O at 1.97 Å.", "These energies put the crystal 53 meV per atom above its competing phases of other formulas, so it is taken as level with them, which narrows the chemical potentials' range or fixes them.", "At a charge of −1 the extra electrons spread widely from each of the search's usual starting structures that settled in PBEsol, whose conduction band lies too low. So four distorted starting structures were relaxed again at a k-point where that band lies 1.31 eV higher. None gave a settled structure with those electrons localised in the gap. A DX centre isn't ruled out.", "O₂ is taken as no richer than at 1000 K and 1 bar, and all else is at 0 K. With the Fermi level less than 2.70 eV above the valence-band top its energy is below zero, so it would form until it had pushed the Fermi level back. No growth is in equilibrium with so unstable a crystal. Its own atoms' chemical potentials are on average 0.05 eV higher than those that are used, and one element's may be several times that, which would shift the formation energies, but not the levels.", "Only the nearest neighbours are listed, so longer bonds may be left out. HSE06 often makes so wide a gap too narrow, by a few tenths of an eV or, in the widest, by over 2 eV, so levels may lie further from one edge or both than is given, and one just inside the true gap may be missed. The edges' error also passes into the formation energies of charged states, and of those with a shallow or localised carrier.", "Another form of this crystal is 3 meV per atom lower, so this one may be unstable to a distortion that this supercell can't hold."]}, "run_times": {"this_property": ["Our DFT code, r²SCAN single point (4 atoms, 240 k-points): 5 s on 4 vCPUs (AMD EPYC).", "Our DFT code, HSE06 single point (4 atoms, 240 k-points): 8 s on 16 vCPUs (AMD EPYC).", "Our DFT code, r²SCAN single point with band energies (4 atoms, 450 k-points, bands at 4 k-points): 6 s on 4 vCPUs (AMD EPYC).", "Our DFT code, r²SCAN DFPT Γ-point phonons, permittivity and Born charges with their ground state (4 atoms, 384 k-points, further k-points of its own for the field's response): 30 s on 4 vCPUs (Intel Xeon Platinum 8488C).", "pydefect, finite-size charge corrections, 7 runs: 2 to 3 s each on 4 vCPUs, summing to 15 s.", "Its runs, timed or not, include those on the perfect crystal, and any on an element, but not those behind its hull of competing phases."]}}